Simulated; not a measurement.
{"formula": "Cs2RbRuF6", "space_group": "Fm-3m", "property": "electric field gradients and quadrupole couplings", "method": {"name": "r²SCAN", "program": "dft", "known_error": "In our tests on 74 crystals, none a known magnet or with a U, 83 quadrupole couplings lay typically 10% from the measured ones, but small ones can be far off, and in four salts with nearly degenerate d orbitals Fe's Mössbauer splittings were mostly 1.6 to 3 times too large."}, "notes": ["The gradients are for atoms at rest. Vzz is the tensor's principal value of largest size. A coupling is the size of eQVzz/h, for the isotope's tabulated quadrupole moment Q (Stone, IAEA, INDC(NDS)-0833, 2021).", "The gradients are those of the magnetic state, whose order, uneven filling of the orbitals or slight distortion can give a site a gradient or an asymmetry that the structure's symmetry forbids. Where it makes a site's atoms differ, the largest is given. An NQR line leaves out the hyperfine field of that order, which would split it.", "The remaining notes are on the crystal's structure and ground state.", "r²SCAN can choose the wrong magnetic order, or give one to a crystal that really has none."], "caution": "The crystal's structure or ground state is in some doubt; see the notes after the results.", "values": {"sites": {"Cs": {"Vzz_1e21_V_per_m2": 1.43, "asymmetry": 0.0, "isotope": "133Cs", "quadrupole_coupling_size_MHz": 0.119, "highest_NQR_line_MHz": 0.025}, "Rb": {"Vzz_1e21_V_per_m2": -0.9, "asymmetry": 0.0, "isotope": "87Rb", "quadrupole_coupling_size_MHz": 2.9, "highest_NQR_line_MHz": 1.45}, "Ru": {"Vzz_1e21_V_per_m2": -24.1, "asymmetry": 0.0, "isotope": "101Ru", "quadrupole_coupling_size_MHz": 268, "highest_NQR_line_MHz": 80.4}, "F": {"Vzz_1e21_V_per_m2": 10.6, "asymmetry": 0.0, "Vzz_axis": "along ⟨100⟩ (towards a neighbouring Ru)"}}}, "structure": {"cell": {"a": 9.291}, "sites": [["Cs", "8c", 0.25, 0.25, 0.25], ["Rb", "4a", 0, 0, 0], ["Ru", "4b", 0.5, 0.5, 0.5], ["F", "24e", 0.2843, 0, 0]], "relaxed_in": "r²SCAN", "starting_structure": "a calculated one from the Materials Project"}, "ground_state": {"method": "r²SCAN", "program": "dft", "energy_above_hull_meV_per_atom": 0, "magnetic_order": "ferromagnetic", "kind_of_order_is_decided_in_this_method": false}, "notes_on_the_results": {"notes": ["Among the atoms of F, Vzz lies along 3 different directions.", "By Löwdin's projections, F's p orbital along the axis of Vzz holds 1.78 electrons, and the two across it 1.93 each on average. These counts move charge from anions to cations, so they compare only between sites with like neighbours, and to about 0.03 electron. In our tests an imbalance of under 0.2 electron followed the gradient poorly.", "The remaining notes are on the crystal's structure and ground state.", "The magnetic order is undecided, since the lowest states are too close to rank with confidence.", "A distortion to a lower symmetry strains the crystal by up to 0.9% and shifts atoms by up to 0.02 Å, which is averaged out in the structure that is given.", "Without a U, the gap in r²SCAN of a compound with moments on an open d shell can be several times too narrow.", "The ground state leaves out spin–orbit coupling, which is strong on Ru, and can change or remove the moments, and with them the order and any gap."]}, "run_times": {"this_property": ["r²SCAN single point with electric field gradients (10 atoms, 200 k-points, spin-polarised): 28 s on 4 vCPUs (Intel Xeon).", "r²SCAN single point (10 atoms, 200 k-points, spin-polarised): 34 s on 4 vCPUs (Intel Xeon).", "Together these used 4.1 vCPU-minutes."]}}